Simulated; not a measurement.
{"formula": "ScAg2Zn", "space_group": "F-43m", "property": "relaxed structure and formation energy", "method": {"name": "r²SCAN", "program": "dft", "known_error": "On alloys and other crystals with few anions or none in our tests, it missed measured formation enthalpies by 0.05 eV per atom and volumes by 1.5% on average. Its competing phases and elements may have used any of our builds. Put on one zero, their energies agreed within 0.13 meV per atom in nine of ten, but about one magnetic run in fifty ended in another state."}, "notes": ["A learned potential took the relaxation's first steps, and DFT finished it. No distortion of lower symmetry was looked for, except any that an order of spins or orbitals brings, so the crystal may be unstable against one.", "The hull is built from a list of measured and predicted phases of these elements, in the same method. Most of those were relaxed by a learned potential and then loosely by DFT, which in a few left the potential's cell as it was.", "In our tests the cohesive energies of 22 transition metals missed by 0.4 eV per atom on average, and a compound carries its elements' errors in proportion.", "The states at the Fermi level are averaged over about 0.1 eV.", "A label such as Ag1 counts that element's sites, in the structure's order.", "The formation energy is relative to hcp Sc (ferromagnetic in r²SCAN, unlike the real metal; the moments lower that metal by about 40 meV per Sc atom), fcc Ag and hcp Zn."], "structure": {"cell": {"a": 6.533}, "sites": [["Sc", "4a", 0, 0, 0], ["Ag", "4b", 0.5, 0.5, 0.5], ["Ag", "4c", 0.25, 0.25, 0.25], ["Zn", "4d", 0.75, 0.75, 0.75]], "relaxed_in": "r²SCAN", "before_relaxation": {"source": "a calculated one from the Open Quantum Materials Database", "space_group": "F-43m", "cell": {"a": 6.606}, "sites": [["Sc", "4a", 0, 0, 0], ["Ag", "4b", 0.5, 0.5, 0.5], ["Ag", "4c", 0.25, 0.25, 0.25], ["Zn", "4d", 0.75, 0.75, 0.75]]}}, "values": {"formation_energy_eV_per_atom": -0.196, "energy_above_hull_meV_per_atom": 85, "cohesive_energy_eV_per_atom": 3.01, "band_gap_eV": 0.0, "states_at_fermi_level_per_eV_per_atom": 0.65, "unenhanced_sommerfeld_coefficient_mJ_per_K2_per_mol_of_atoms": 1.54, "density_g_per_cm3": 7.77, "volume_Å3_per_atom": 17.42, "magnetic_order": "none", "dimensions_of_bonding": 3, "is_polar": false, "nearest_neighbours_Å": {"Ag–Ag": 2.83, "Sc–Zn": 2.83}, "neighbours": {"Sc": "4 Zn at 2.83 Å and 10 Ag (4 at 2.83 and 6 at 3.27 Å)", "Ag1": "4 Ag at 2.83 Å, 4 Zn at 2.83 Å and 6 Sc at 3.27 Å", "Ag2": "4 Ag at 2.83 Å, 4 Sc at 2.83 Å and 6 Zn at 3.27 Å", "Zn": "4 Sc at 2.83 Å and 10 Ag (4 at 2.83 and 6 at 3.27 Å)"}, "lowest_mixture_of_other_formulas": [{"formula": "Sc2Ag4Zn3", "space_group": "Fmmm", "share_of_atoms": 0.75, "formation_energy_eV_per_atom": -0.276, "structure_is_by_analogy": true}, {"formula": "ScAg2", "space_group": "I4/mmm", "share_of_atoms": 0.25, "formation_energy_eV_per_atom": -0.292, "structure_is_from": "the Materials Project"}], "energy_above_that_mixture_meV_per_atom": 85}, "notes_on_the_results": {"notes": ["Another structure of this formula, one built by analogy with a form of ScMgAg₂, in space group Fm-3m, lies 21 meV per atom below the crystal. That structure has a formation energy of −0.216 eV per atom and 17.4 Å³ per atom, and is listed with 4 atoms in its primitive cell. On its own mesh of k-points, that structure's gap is zero in r²SCAN.", "No lower state came from starting with parallel or opposed spins."]}, "run_times": {"relaxation_and_ground_state": ["The learned potential PET-MAD, first guess at the structure, which DFT may not use (4 atoms): 10 s on 4 vCPUs (AMD EPYC).", "r²SCAN single point, 7 runs: from 4 s (4 atoms, 8×8×8 k-mesh, light settings) to 18 s (8 atoms, 256 k-points, spin-polarised, light settings) on 4 vCPUs, summing to 65 s.", "r²SCAN relaxation, 2 runs (4 atoms, 4 steps): 7 s (8×8×8 k-mesh) and 16 s (15×15×15 k-mesh) on 4 vCPUs (AMD EPYC).", "r²SCAN single point with band energies (4 atoms, 9×9×9 k-mesh, bands at 108 k-points): 6 s on 4 vCPUs (AMD EPYC).", "Together these used 6.9 vCPU-minutes."]}}